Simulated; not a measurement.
{"material": "amorphous Ti₆₇Nb₂₇Ta₆ oxide", "nominal_atomic_percent": {"Nb": 8.53, "O": 68.4, "Ta": 1.9, "Ti": 21.17}, "how_its_cells_were_made": "The learned potential PET-MAD-S 1.6 cooled 6 melts of about 99 atoms (starting temperature 3200 to 3700 K) at 70 to 81 K/ps, with its pressure corrected to DFT's, to 45% of their starting temperature, and then to 300 K in a few ps. VASP, in r²SCAN+rVV10 without spin, then relaxed each glass's atoms and volume at 0 K. Springs kept the hot anions from pairing. So fast a quench leaves more disorder than a real glass has, and the composition may really crystallise or unmix.", "cell": "Number 5 of 6. One cell's values scatter about the glass's.", "atoms_in_the_cell": {"Nb": 9, "O": 70, "Ta": 3, "Ti": 20}, "structure": {"method": "A learned potential's quench, last relaxed in r²SCAN+rVV10 by our DFT code.", "cubic_cell_side_angstrom": 10.59, "positions_angstrom": {"Nb": [[6.73, 0.93, 5.93], [10.54, 2.94, 0.73], [3.6, 1.16, 1.13], [8.03, 2.09, 9.02], [5.47, 4.97, 5.05], [4.21, 0.14, 8.71], [7.07, 9.16, 9.55], [0.47, 7.4, 9.62], [3.95, 10.14, 3.82]], "O": [[2.9, 1.64, 3.88], [6.41, 5.12, 0.76], [3.42, 4.28, 8.15], [9.09, 7.95, 4.84], [10.04, 2.62, 2.64], [2.87, 10.05, 2.02], [7.15, 8.13, 7.96], [5.07, 8.9, 4.46], [2.93, 9.46, 8.21], [2.46, 6.17, 2.87], [7.36, 3.27, 2.33], [7.19, 1.79, 0.09], [4.82, 6.49, 9.28], [1.63, 2.37, 5.87], [2.47, 8.6, 3.87], [3.92, 1.72, 7.62], [2.52, 0.41, 10.15], [3.22, 5.02, 0.56], [0.13, 5.4, 9.43], [9.99, 2.94, 5.09], [7.73, 0.17, 8.8], [6.23, 6.0, 3.41], [2.15, 2.42, 1.62], [1.99, 7.72, 0.4], [5.52, 10.22, 7.31], [3.75, 5.91, 5.63], [0.84, 6.17, 4.85], [4.66, 7.34, 1.38], [0.25, 0.49, 4.34], [5.58, 5.15, 7.24], [4.35, 4.39, 3.6], [1.1, 0.72, 7.57], [1.58, 3.99, 3.64], [0.75, 4.7, 1.4], [2.91, 10.48, 5.63], [7.56, 1.83, 4.52], [2.37, 6.45, 8.85], [5.09, 0.89, 5.04], [0.63, 4.07, 7.38], [8.15, 9.53, 0.54], [0.14, 7.42, 2.62], [9.04, 3.39, 10.39], [5.29, 9.5, 9.88], [9.84, 1.56, 8.69], [1.9, 7.77, 6.33], [4.68, 1.41, 10.17], [6.61, 2.11, 7.5], [9.06, 0.9, 6.32], [4.54, 2.97, 1.54], [6.96, 7.33, 10.53], [7.97, 7.4, 2.57], [6.18, 3.76, 9.37], [0.39, 9.28, 9.18], [10.54, 1.1, 0.43], [10.3, 7.11, 7.81], [8.83, 3.39, 7.57], [4.93, 0.49, 2.39], [8.13, 5.66, 8.72], [4.76, 3.3, 5.85], [1.31, 2.96, 9.82], [10.57, 9.27, 6.21], [4.54, 7.82, 7.08], [9.24, 5.15, 3.41], [8.78, 9.96, 3.24], [7.32, 4.41, 4.93], [9.76, 7.47, 0.23], [6.57, 6.84, 5.6], [0.37, 9.62, 1.63], [9.18, 5.84, 6.04], [7.38, 9.78, 5.61]], "Ta": [[8.04, 6.39, 4.39], [9.23, 8.81, 1.88], [2.98, 4.15, 2.3]], "Ti": [[6.35, 6.73, 1.67], [6.57, 5.71, 9.48], [1.68, 8.54, 2.09], [0.75, 0.46, 9.47], [1.63, 4.42, 8.85], [9.55, 5.1, 7.73], [3.56, 6.69, 0.06], [2.5, 6.92, 4.69], [10.5, 7.37, 6.04], [6.09, 8.49, 6.46], [3.37, 1.9, 5.63], [9.39, 10.14, 5.03], [5.05, 3.41, 7.84], [1.78, 9.7, 6.8], [6.31, 3.17, 0.92], [10.39, 2.18, 6.86], [3.85, 6.26, 7.62], [0.86, 2.19, 4.04], [0.45, 5.58, 2.96], [8.51, 3.22, 3.8]]}}, "density": {"method": "The volume that VASP's r²SCAN+rVV10 gave after the learned potential's quench.", "known_error": "It was 4% from the measured density (root mean square) in 45 oxide glasses and dense films.", "g_per_cm3": 4.83}, "thermal_conductivity": {"method": "Calculated by the harmonic theory of Allen and Feldman, in r²SCAN+rVV10 without spin, by our plane-wave PAW DFT code. That relaxed the cell's atoms again at its volume, to 0.003 eV/Å, and found its force constants by perturbation theory, at 500 eV and Γ. They were interpolated to 4×4×4 wavevectors, with the long-ranged forces of the Born charges. A mode's diffusivity sums its couplings to the others by the heat flux, and we gave that sum's delta function a Gaussian's standard deviation of 1.2 meV, which is four spacings of the lower half of the modes. The modes have Bose–Einstein statistics, and the structure is frozen at every temperature. Anharmonicity, the long free paths of sound waves, any electrons' heat and a film's interfaces are left out.", "known_error": "It usually reads low, and it failed its check on films. For about 55 bulk oxide glasses at room temperature, it gave a median 0.8 of the measured value, and 0.65 to 1.1 for eight in ten. About a quarter of those were measured as diffusivities, which we multiplied by our own heat capacities. For 19 oxide and nitride films the median was 0.8 too, but that range was 0.5 to 1.6, and it predicted the changes between one laboratory's films no better than assuming none. In–Zn and In–Ga–Zn oxides read 0.45 to 0.75, and no oxide of Hf or Zr could be checked. Other temperatures are nearly unchecked, and the cold values can be much lower still, as Si₃N₄'s was at 100 K.", "at_300_k_w_per_m_k": 1.07, "along_x_y_and_z_at_300_k_w_per_m_k": [1.04, 1.06, 1.11], "by_temperature_w_per_m_k": {"100 K": 0.485, "150 K": 0.708, "200 K": 0.87, "250 K": 0.985, "300 K": 1.07, "400 K": 1.17, "500 K": 1.23, "600 K": 1.27}}, "dielectric_response": {"method": "Perturbation theory in r²SCAN+rVV10 by our DFT code, on a shifted 2×2×2 mesh, with the ions' part from the harmonic modes at Γ. One soft mode can dominate that part in a cell.", "known_error": "These weren't themselves checked against measurements. In 356 oxide cells both constants were a median 2% above those of a method in VASP, whose static constant erred by about 25% against measured oxides. That one was 1.6 to 1.8 times too high for five of nine films with much La or Zr, and only 0.4 to 0.6 of the four highest measured constants, those of Nb₂O₅, SrTa₂O₆, LaLuO₃ and a bismuth borate.", "electronic_dielectric_constant": 5.61, "static_dielectric_constant": 33.6, "mean_born_charges_e": {"Nb": 6.6, "O": -2.68, "Ta": 6.86, "Ti": 5.38}}, "run_times": ["r²SCAN+rVV10 relaxation, perturbation theory with a field and Allen–Feldman sums in our DFT code (102 atoms): 598 s on 16 vCPUs (AMD EPYC)."]}